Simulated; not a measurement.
{"formula": "Tm3B5O12", "space_group": "Pmna", "property": "point defect", "of": {"defect": "Cl on O's site", "site": ["O", "4h", 0, 0.2417, 0.9301]}, "method": {"name": "HSE06 supercell at one k-point, with the atoms held where r²SCAN left them after a search in PBEsol, and corrected for its size", "program": "VASP 6.6.1, with our DFT code for the band gap and the permittivities, and pydefect 0.10.1 for the correction", "known_error": "Twenty donors' levels were 0.13 eV from measured ones on average, but the eight deeper than 0.1 eV were 0.3 off and the worst 1.2."}, "notes": ["Only the nearest neighbours are listed, so longer bonds may be left out.", "The remaining notes are on the crystal's structure and ground state.", "The measured crystal that matches it was made under high pressure, and may be only metastable at normal pressure.", "Tm is calculated as trivalent, with its 4f electrons held in the core, so their moment and levels are left out. Its PAW file is pslibrary's, regenerated with an added f projector that was set by agreement with VASP.", "The gap in r²SCAN is usually too narrow, but the 4f levels that are left out, above all Pr's and Tb's, can really lie inside a wide gap, and make the real one narrower still."], "caution": "Some of these results are doubtful; see the notes after them.", "values": {"host_band_gap_eV": 7.17, "stable_charges": [1, -1], "transition_levels": [{"charges": "+1/-1", "above_valence_band_eV": 5.92, "below_conduction_band_eV": 1.25}]}, "structure": {"cell": {"a": 12.738, "b": 4.569, "c": 12.42}, "sites": [["Tm", "4e", 0.1323, 0, 0], ["Tm", "8i", 0.1354, -0.0019, 0.3065], ["B", "4f", 0.3384, 0.5, 0], ["B", "4h", 0, 0.4567, 0.6263], ["B", "4h", 0, 0.4626, 0.8506], ["B", "8i", 0.2019, 0.4678, 0.1509], ["O", "4g", 0.25, 0.3402, 0.25], ["O", "4h", 0, 0.2417, 0.9301], ["O", "4h", 0, 0.2399, 0.3602], ["O", "4h", 0, 0.3034, 0.7386], ["O", "8i", 0.095, 0.3392, 0.1452], ["O", "8i", 0.0959, 0.3346, 0.5743], ["O", "8i", 0.2042, 0.2212, 0.8483], ["O", "8i", 0.2332, 0.3085, 0.4356]], "relaxed_in": "r²SCAN", "starting_structure": "a measured one from the Crystallography Open Database"}, "ground_state": {"method": "r²SCAN", "program": "our DFT code", "energy_above_hull_meV_per_atom": 5, "magnetic_order_without_4f_moments": "none"}, "notes_on_the_results": {"notes": ["Charges from +1 to −1 were calculated, in a supercell of 160 atoms whose images lie 9.1 Å apart. There, at one mean-value k-point, away from Γ, VASP relaxed twelve defect structures with PBEsol, and then, with r²SCAN, the best at each charge that the defect held. A relaxation stops, often at its first step in the second functional, once it is predicted to gain under 4 meV more in the first or 8 meV in the second, and that gain is counted. One that runs out of steps may have up to 50 meV left. The size correction (after Kumagai and Oba) uses a static permittivity of 9.5 to 9.9 by axis. Of three sites it is on the one that is lowest at a charge of +1, by 0.47 and 2.83 eV in PBEsol. Its other charges were started only there, and on another site its levels may differ. Of the eight sites that O has, only three were calculated.", "VASP then ran HSE06 on four of the defect's structures and on the perfect cell, with the atoms held. Those are the states that were stable in r²SCAN or might become so, and the hybrid hasn't tested any other charge. The valence-band top is the perfect cell's highest level, moved by r²SCAN's step from its k-point to the true top, and the gap of 7.2 eV is HSE06's by our DFT code. The 4f electrons of Tm are held in the core, so any band edge, level or trapping that they would bring is left out.", "As the Fermi level rises through the gap, the defect's charge goes from +1 to −1. (+1/−1) lies 5.92 eV above the valence-band top and 1.25 eV below the conduction-band bottom. It takes more than one electron at once (negative U), and there the charge 0 lies 0.70 eV higher.", "Counting from the valence-band top, the study from r²SCAN's energies, in the same gap, has (+1/−1) at 5.90 eV.", "At a charge of +1, it has 1 B at 1.89 Å and 2 Tm at 2.46 Å, where O had 1 B at 1.41 Å and 2 Tm at 2.19 Å. At a charge of −1, it has 2 Tm at 2.40 Å, 6 O at 2.59 to 2.86 Å and 1 B at 2.61 Å, where O had 1 B at 1.41 Å, 2 Tm at 2.19 Å and 6 O at 2.40 to 2.81 Å, and one B atom has moved 1.2 Å away from the defect's site.", "HSE06 often makes so wide a gap too narrow, by a few tenths of an eV or, in the widest, by over 2 eV, so levels may lie further from one edge or both than is given, and one just inside the true gap may be missed."]}, "run_times": {"this_property": ["Our DFT code, r²SCAN single point (80 atoms, 12 k-points): 53 s on 16 vCPUs (Intel Xeon).", "Our DFT code, HSE06 single point with band energies (80 atoms, 8 k-points, bands at 2 k-points): 10 min on 32 vCPUs (Intel Xeon).", "Our DFT code, r²SCAN single point with band energies (80 atoms, 32 k-points, bands at 4 k-points): 40 s on 16 vCPUs (Intel Xeon).", "Our DFT code, r²SCAN DFPT Γ-point phonons, permittivity and Born charges with their ground state (80 atoms, 12 k-points): 76 min on 16 vCPUs (Intel Xeon).", "pydefect, finite-size charge corrections, 17 runs: 3 to 7 s each on 4 vCPUs, summing to 61 s.", "Its runs, timed or not, include those on the perfect crystal, and the semilocal search for the defect's structures."]}}